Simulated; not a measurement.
{"formula": "LiPb2SbTe4", "space_group": "P2/m", "property": "orbital make-up of the electronic states", "method": {"name": "r²SCAN+rVV10, with Löwdin's projections of the states", "program": "our DFT code", "known_error": "In our tests on 61 crystals, our DFT code and VASP agreed within 0.05 eV on a centre and 1 point on a share nine times in ten, but another choice of orbitals often changes a share by 10 to 60% of itself, and typically moves a centre by 0.1 eV, or by 0.3 for an early metal's d and 0.7 for a metal's p."}, "notes": ["Our DFT code projects the states on free atoms' orbitals, made orthogonal by Löwdin's method, and our own script averages over energy, so counts and shares are approximate.", "A shell's centre is the mean energy of the middle 80% of its filled states, over all its element's atoms, and its marks are the means around their 10% and 90% points. Its count includes its share of the bonds, so a formally empty shell has one too.", "Energies are from the valence-band top, and states are counted down to −17 eV. A shell may have gaps between its marks, so its centre is a mean and needn't be a level. Weight in a distant band can pull a mark far out, and the centre too.", "The shares of the highest filled and the lowest empty state are means over any states that are degenerate with them. Those within 0.3 eV can differ, since a flatter band nearby can outweigh that state.", "The rest of the states lies in shells that aren't named, such as most elements' outer s, or in no orbital, as between the atoms. Most metals' empty p shells aren't projected on, so their neighbours' counts and shares take in part of that weight.", "These states are calculated without spin–orbit coupling, which would split Pb 6p, Sb 5p and Te 5p, and could mix or swap the make-up of the band edges.", "The remaining notes are on the crystal's structure and ground state.", "Without spin–orbit coupling, the gap in r²SCAN+rVV10 of a compound of Pb, Bi or Po can be far wider than the real one, as it is in PbTe and Bi₂Te₃."], "structure": {"cell": {"a": 7.647, "b": 4.448, "c": 7.692, "beta": 109}, "sites": [["Li", "1a", 0, 0, 0], ["Pb", "1f", 0, 0.5, 0.5], ["Pb", "1g", 0.5, 0, 0.5], ["Sb", "1e", 0.5, 0.5, 0], ["Te", "2m", 0.2506, 0, 0.7707], ["Te", "2n", 0.2414, 0.5, 0.2309]], "relaxed_in": "r²SCAN+rVV10", "starting_structure": "a calculated one from the Alexandria database"}, "values": {"filled_shells": {"Pb 6s": {"electrons_per_atom": 1.9, "centre_eV": -7.87, "lower_mark_eV": -10.6, "upper_mark_eV": -2.4}, "Pb 6p": {"electrons_per_atom": 1.8, "centre_eV": null, "lower_mark_eV": null, "upper_mark_eV": -1.4}, "Sb 5s": {"electrons_per_atom": 1.9, "centre_eV": -9.13, "lower_mark_eV": -12.4, "upper_mark_eV": -2.4}, "Sb 5p": {"electrons_per_atom": 2.7, "centre_eV": null, "lower_mark_eV": null, "upper_mark_eV": -1.9}, "Te 5s": {"electrons_per_atom": 1.8, "centre_eV": -10.96, "lower_mark_eV": -12.3, "upper_mark_eV": -7.4}, "Te 5p": {"electrons_per_atom": 4.5, "centre_eV": -2.38, "lower_mark_eV": -5.4, "upper_mark_eV": -0.8}}, "shares_within_0.3_eV_of_the_valence_band_top_percent": {"Te 5p": 76, "Pb 6s": 13, "Pb 6p": 3, "Sb 5p": 2, "Sb 5s": 2, "Te 5s": 1, "the rest": 3}, "shares_within_0.3_eV_of_the_conduction_band_bottom_percent": {"Sb 5p": 41, "Pb 6p": 37, "Te 5p": 12, "Te 5s": 7, "the rest": 3}, "shares_of_the_highest_filled_state_percent": {"Te 5p": 77, "Pb 6s": 17, "Sb 5p": 2, "Te 5s": 1, "the rest": 3}, "shares_of_the_lowest_empty_state_percent": {"Sb 5p": 45, "Pb 6p": 31, "Te 5s": 16, "Te 5p": 4, "the rest": 3}}, "ground_state": {"method": "r²SCAN+rVV10", "program": "our DFT code", "energy_above_hull_meV_per_atom": 34, "magnetic_order": "none"}, "notes_on_the_results": {"notes": ["Part of Pb 6p lies far down, among the s bands, which pull its lower mark down to −10.8 eV, and can pull its centre too, which comes out at −3.67 eV, so neither is given as a value.", "Part of Sb 5p lies far down, among the s bands, which pull its lower mark down to −9.4 eV, and can pull its centre too, which comes out at −4.09 eV, so neither is given as a value.", "The remaining notes are on the crystal's structure and ground state.", "Spin–orbit coupling takes the ground state's density of states at the Fermi level from 0.00 to 0.03 per eV per atom."]}, "run_times": {"this_property": ["Our DFT code, r²SCAN+rVV10 single point with density of states (8 atoms, 112 k-points, 832-point k-mesh for the density of states): 14 s on 16 vCPUs (AMD EPYC)."]}}